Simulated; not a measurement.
{"material": "MgAu on InAs(110)", "family": "metallic compounds on III–V and II–VI semiconductors", "design": {"semiconductor": "InAs", "face": "(110)", "contact": "MgAu"}, "name": "MgAu on InAs(110)", "semiconductor": "InAs", "semiconductor_face": "(110)", "contact": "MgAu", "contact_structure": "relaxed from COD 1510230", "contact_space_group": "Pm-3m", "spin": "none, so any magnetic order is left out", "terminating_element": null, "segregated_element": null, "method": "Periodic cells of alternating semiconductor and contact, each with two interfaces and its own orientation of the contact, which takes the strain. The learned potential PET-MAD chose each cell's endings and arrangement. Our DFT code then relaxed all but the semiconductor's middle in r²SCAN (PAW, 480 eV). A barrier joins r²SCAN's Fermi level to the bulk's HSE06 band edges through the electrostatic potential in that middle, with spin–orbit coupling in the valence edge. It and the interface energy are means of the cell's two interfaces. The interface energy is against the bulk semiconductor and the strained contact, whose strain energy is the learned potential's, at the chemical potentials given, and against the pure element for any added atoms. A relaxation has settled once its forces are under 0.12 eV/Å and the next step promises under 0.03 eV, or once they are under 0.35 eV/Å and two steps have gained under 0.03 eV.", "check_against_measurements": {"summary": "This method failed its comparison with measurements on such contacts. Against 47 published barriers of cleanly laid contacts on III–V crystals, nearly all pure metals and two on an antimony-covered face, it was 0.30 eV off (root mean square), and 0.19 eV too low on average. The difference between two contacts on one crystal was 0.22 eV off, which is worse than the 0.17 eV of predicting none, though the difference between two semiconductors under one metal did beat that. These compounds, the ordered alloys and interface energies are unchecked. So these values are this method's, and aren't known to be a real contact's.", "properties": {}}, "notes": ["arsenic's chemical potential is against its layers as r²SCAN relaxed them, which lie much further apart than in grey arsenic", "every interface is clean and at 0 K; the search lets the outer 3 to 4 Å of each crystal mix, which for a reactive metal can take up most or all of the contact, as that may be only 11 Å thick", "the search is short and can miss the lowest arrangement, and the barriers have no image lowering or band bending", "the k-mesh is shifted to leave out the zone's centre, so states at a band's very edge aren't sampled; a negative barrier means that the Fermi level lies in the band, and its size is rough", "VASP supplied the band edges' small steps from the k-mesh to the true extrema, and the spin–orbit shift"], "caution": "Some of these results are doubtful; see the notes after them.", "electron_barrier_eV": -0.27, "hole_barrier_eV": 0.52, "hse06_band_gap_eV": 0.25, "interface_energy_J_per_m2": 0.58, "values_are": "means over the cells", "cells_without_a_result": 0, "barrier_standard_error_eV": 0.1, "barrier_standard_error_is": "from the 0.14 eV by which such a contact's cells usually scatter", "chemical_potentials_against_the_elements_eV": {"In": -0.39, "As": -0.39, "Mg": -0.61, "Au": -0.61}, "cells": [{"contact_face": "(100)", "contact_strains_percent": [5.6, -6.7], "area_angstrom2": 105.5, "formula": "As55Au40In49Mg49", "electron_barrier_eV": -0.27, "hole_barrier_eV": 0.52, "interface_energy_J_per_m2": 0.61, "rough_electron_barriers_at_the_semiconductors_upper_and_lower_faces_from_the_field_in_its_middle_eV": [-0.2, -0.34], "k_mesh": [4, 2, 1], "largest_force_eV_per_angstrom": 0.065, "relaxation_settled": true, "thickest_mixed_layer_angstrom": 1.0, "contact_atoms": 89, "contact_atoms_over_3.6_angstrom_from_the_semiconductors": 65, "structure_from_the_learned_potential": {"lattice_angstrom": [[0.0, 6.108, 0.0], [-17.276, 0.0, 0.0], [1.617, 2.92, 43.263]], "species": ["Au", "Au", "Au", "Au", "Au", "Au", "Au", "Au", "Au", "Au", "Mg", "Mg", "Mg", "Mg", "Mg", "Mg", "Mg", "Mg", "As", "Mg", "In", "As", "As", "As", "As", "In", "In", "As", "In", "As", "In", "In", "As", "In", "As", "In", "As", "In", "As", "As", "As", "In", "In", "As", "As", "In", "In", "In", "As", "In", "As", "In", "As", "In", "As", "In", "As", "In", "As", "In", "As", "In", "As", "In", "As", "In", "As", "In", "As", "In", "As", "In", "As", "In", "As", "In", "As", "In", "As", "In", "As", "In", "As", "In", "As", "In", "As", "In", "As", "In", "As", "In", "As", "In", "As", "In", "As", "In", "As", "In", "In", "As", "As", "As", "As", "In", "In", "As", "As", "In", "In", "In", "In", "As", "As", "In", "In", "As", "As", "As", "Mg", "Mg", "As", "As", "As", "Mg", "Mg", "Mg", "Mg", "Mg", "Mg", "Mg", "Mg", "Au", "Au", "Au", "Au", "Au", "Au", "Au", "Au", "Au", "Au", "Mg", "Mg", "Mg", "Mg", "Mg", "Mg", "Mg", "Mg", "Mg", "Mg", "Au", "Au", "Au", "Au", "Au", "Au", "Au", "Au", "Au", "Au", "Mg", "Mg", "Mg", "Mg", "Mg", "Mg", "Mg", "Mg", "Mg", "Mg", "Au", "Au", "Au", "Au", "Au", "Au", "Au", "Au", "Au", "Au", "Mg", "Mg", "Mg", "Mg", "Mg", "Mg", "Mg", "Mg", "Mg", "Mg"], "cartesian_positions_angstrom": [[-5.332, 4.775, -17.849], [-8.41, 4.668, -17.74], [-15.313, 1.744, -17.918], [-11.735, 4.766, -17.738], [-15.343, 4.834, -17.856], [-1.734, 4.824, -17.747], [-8.45, 1.735, -17.504], [-1.726, 1.753, -17.536], [-5.672, 1.828, -17.04], [-11.319, 1.948, -17.014], [-3.603, 3.355, -16.317], [-13.597, 3.304, -16.261], [-17.095, 3.281, -16.228], [-13.28, 0.205, -16.126], [-3.573, 0.325, -16.031], [-0.042, 0.128, -16.082], [-10.011, 6.015, -15.901], [-6.763, 5.856, -15.732], [-15.311, 1.5, -15.246], [-6.403, 2.926, -14.428], [-10.809, 2.85, -14.386], [-8.601, 4.541, -14.238], [-4.367, 4.709, -14.156], [-12.85, 4.688, -14.031], [-0.154, 4.696, -13.905], [-2.153, 2.876, -13.915], [-15.139, 3.451, -13.426], [-6.485, 1.54, -12.169], [-8.592, 6.05, -12.0], [-10.709, 1.562, -12.02], [-4.396, 6.086, -11.849], [-12.864, 0.084, -11.803], [-2.23, 1.5, -11.716], [-0.028, 0.091, -11.696], [-15.085, 1.537, -11.647], [-6.51, 2.962, -9.875], [-8.604, 4.586, -9.798], [-10.744, 3.055, -9.791], [-4.382, 4.553, -9.722], [-12.911, 4.586, -9.711], [-17.267, 4.573, -9.636], [-2.192, 3.109, -9.616], [-15.081, 3.098, -9.531], [-6.498, 1.549, -7.616], [-10.758, 1.546, -7.602], [-8.62, 6.082, -7.586], [-4.376, 6.101, -7.557], [-12.89, 6.113, -7.541], [-2.192, 1.508, -7.536], [-0.017, 0.029, -7.509], [-15.089, 1.482, -7.489], [-10.797, 3.054, -5.399], [-12.957, 4.581, -5.399], [-6.478, 3.054, -5.399], [-8.638, 4.581, -5.399], [-2.16, 3.054, -5.399], [-4.319, 4.581, -5.399], [-15.116, 3.054, -5.399], [0.0, 4.581, -5.399], [-8.638, 0.0, -3.239], [-10.797, 1.527, -3.239], [-4.319, 0.0, -3.239], [-6.478, 1.527, -3.239], [0.0, 0.0, -3.239], [-2.16, 1.527, -3.239], [-12.957, 0.0, -3.239], [-15.116, 1.527, -3.239], [-6.478, 3.054, -1.08], [-8.638, 4.581, -1.08], [-2.16, 3.054, -1.08], [-4.319, 4.581, -1.08], [-15.116, 3.054, -1.08], [0.0, 4.581, -1.08], [-10.797, 3.054, -1.08], [-12.957, 4.581, -1.08], [-4.319, 0.0, 1.08], [-6.478, 1.527, 1.08], [0.0, 0.0, 1.08], [-2.16, 1.527, 1.08], [-12.957, 0.0, 1.08], [-15.116, 1.527, 1.08], [-8.638, 0.0, 1.08], [-10.797, 1.527, 1.08], [-2.16, 3.054, 3.239], [-4.319, 4.581, 3.239], [-15.116, 3.054, 3.239], [0.0, 4.581, 3.239], [-10.797, 3.054, 3.239], [-12.957, 4.581, 3.239], [-6.478, 3.054, 3.239], [-8.638, 4.581, 3.239], [0.0, 0.0, 5.399], [-2.16, 1.527, 5.399], [-12.957, 0.0, 5.399], [-15.116, 1.527, 5.399], [-8.638, 0.0, 5.399], [-10.797, 1.527, 5.399], [-4.319, 0.0, 5.399], [-6.478, 1.527, 5.399], [-10.845, 3.149, 7.435], [-6.44, 3.148, 7.438], [-8.642, 4.603, 7.555], [-4.251, 4.586, 7.569], [-13.03, 4.59, 7.574], [-0.004, 4.586, 7.605], [-15.169, 2.99, 7.635], [-2.114, 2.986, 7.637], [-6.395, 1.528, 9.503], [-10.896, 1.535, 9.504], [-8.646, 0.185, 9.591], [-4.188, 0.042, 9.697], [-13.102, 0.048, 9.704], [-0.006, 6.046, 9.822], [-2.088, 1.571, 9.916], [-15.202, 1.576, 9.916], [-10.834, 3.388, 11.315], [-6.474, 3.373, 11.324], [-8.65, 4.768, 11.758], [-4.214, 4.65, 11.94], [-13.089, 4.67, 11.963], [-2.157, 2.963, 12.148], [-15.134, 2.964, 12.149], [-0.007, 4.594, 12.111], [-10.585, 1.495, 13.215], [-6.695, 1.481, 13.234], [-1.537, 5.852, 13.846], [-15.695, 5.848, 13.798], [-8.653, 6.096, 14.082], [-4.619, 0.192, 13.999], [-8.651, 3.153, 14.097], [-12.616, 0.182, 14.046], [-5.006, 3.285, 14.154], [-12.284, 3.269, 14.155], [-2.696, 1.965, 14.803], [-14.576, 1.953, 14.807], [0.007, 1.607, 15.532], [-10.453, 4.707, 15.781], [-6.878, 4.701, 15.78], [-14.069, 4.644, 15.732], [-10.521, 1.648, 15.868], [-3.197, 4.65, 15.74], [-6.812, 1.65, 15.862], [0.044, 4.548, 15.776], [-1.598, 0.122, 17.299], [-15.622, 0.131, 17.302], [-12.325, 0.081, 17.291], [-8.676, 0.106, 17.326], [-4.959, 0.078, 17.232], [-1.616, 3.089, 17.41], [-15.595, 3.088, 17.427], [-12.307, 3.16, 17.338], [-8.678, 3.183, 17.32], [-4.974, 3.156, 17.281], [-3.394, 1.596, 18.957], [0.064, 1.586, 19.151], [-13.879, 1.597, 19.045], [-10.506, 1.616, 18.843], [-6.804, 1.613, 18.763], [-3.368, 4.677, 18.982], [0.054, 4.682, 19.112], [-13.913, 4.686, 19.04], [-10.474, 4.683, 18.95], [-6.834, 4.679, 18.876], [-1.748, 0.092, 20.677], [-15.506, 0.08, 20.808], [-12.082, 0.094, 20.683], [-8.621, 0.107, 20.445], [-5.197, 0.092, 20.558], [-1.738, 3.135, 20.666], [-15.508, 3.152, 20.786], [-12.098, 3.147, 20.667], [-8.626, 3.12, 20.422], [-5.186, 3.136, 20.545], [-3.528, 1.624, 22.235], [-0.076, 1.631, 22.352], [-13.739, 1.627, 22.363], [-10.178, 1.625, 22.24], [-6.978, 1.626, 22.167], [-3.499, 4.645, 22.258], [-0.089, 4.665, 22.329], [-13.733, 4.664, 22.478], [-10.212, 4.649, 22.176], [-6.981, 4.638, 22.116], [-1.866, 0.075, 23.928], [-15.622, 0.103, 23.952], [-11.826, 0.081, 23.908], [-8.531, 0.026, 23.91], [-5.258, 0.014, 23.806], [-1.909, 3.175, 24.026], [-15.637, 3.167, 23.965], [-11.792, 3.148, 23.948], [-8.517, 3.183, 24.024], [-5.303, 3.178, 23.9]]}, "structure_relaxed_in_r2scan": {"lattice_angstrom": [[0.0, 6.108, 0.0], [-17.276, 0.0, 0.0], [1.591, 2.917, 43.427]], "species": ["Au", "Au", "Au", "Au", "Au", "Au", "Au", "Au", "Au", "Au", "Mg", "Mg", "Mg", "Mg", "Mg", "Mg", "Mg", "Mg", "As", "Mg", "In", "As", "As", "As", "As", "In", "In", "As", "In", "As", "In", "In", "As", "In", "As", "In", "As", "In", "As", "As", "As", "In", "In", "As", "As", "In", "In", "In", "As", "In", "As", "In", "As", "In", "As", "In", "As", "In", "As", "In", "As", "In", "As", "In", "As", "In", "As", "In", "As", "In", "As", "In", "As", "In", "As", "In", "As", "In", "As", "In", "As", "In", "As", "In", "As", "In", "As", "In", "As", "In", "As", "In", "As", "In", "As", "In", "As", "In", "As", "In", "In", "As", "As", "As", "As", "In", "In", "As", "As", "In", "In", "In", "In", "As", "As", "In", "In", "As", "As", "As", "Mg", "Mg", "As", "As", "As", "Mg", "Mg", "Mg", "Mg", "Mg", "Mg", "Mg", "Mg", "Au", "Au", "Au", "Au", "Au", "Au", "Au", "Au", "Au", "Au", "Mg", "Mg", "Mg", "Mg", "Mg", "Mg", "Mg", "Mg", "Mg", "Mg", "Au", "Au", "Au", "Au", "Au", "Au", "Au", "Au", "Au", "Au", "Mg", "Mg", "Mg", "Mg", "Mg", "Mg", "Mg", "Mg", "Mg", "Mg", "Au", "Au", "Au", "Au", "Au", "Au", "Au", "Au", "Au", "Au", "Mg", "Mg", "Mg", "Mg", "Mg", "Mg", "Mg", "Mg", "Mg", "Mg"], "cartesian_positions_angstrom": [[-5.3, 4.77, -17.906], [-8.374, 4.732, -17.818], [-15.306, 1.73, -17.95], [-11.736, 4.78, -17.784], [-15.35, 4.819, -17.895], [-1.708, 4.836, -17.795], [-8.455, 1.739, -17.651], [-1.694, 1.724, -17.695], [-5.704, 1.854, -17.013], [-11.308, 1.961, -17.043], [-3.585, 3.357, -16.342], [-13.581, 3.3, -16.269], [-17.109, 3.258, -16.253], [-13.261, 0.208, -16.1], [-3.574, 0.36, -16.049], [-0.014, 0.103, -16.103], [-9.96, 6.026, -15.951], [-6.699, 5.795, -15.719], [-15.316, 1.501, -15.256], [-6.375, 2.917, -14.39], [-10.834, 2.841, -14.384], [-8.613, 4.538, -14.234], [-4.377, 4.745, -14.178], [-12.878, 4.682, -14.01], [-0.199, 4.677, -13.918], [-2.19, 2.8, -13.944], [-15.174, 3.466, -13.443], [-6.496, 1.547, -12.114], [-8.598, 6.03, -12.01], [-10.713, 1.562, -11.992], [-4.4, 6.075, -11.87], [-12.877, 0.087, -11.808], [-2.242, 1.501, -11.69], [-0.046, 0.084, -11.721], [-15.106, 1.544, -11.661], [-6.518, 2.964, -9.862], [-8.612, 4.59, -9.778], [-10.748, 3.051, -9.788], [-4.39, 4.554, -9.715], [-12.916, 4.588, -9.701], [-17.272, 4.576, -9.64], [-2.197, 3.113, -9.621], [-15.087, 3.09, -9.543], [-6.5, 1.551, -7.599], [-10.761, 1.548, -7.589], [-8.623, 6.085, -7.584], [-4.376, 6.1, -7.565], [-12.893, 6.112, -7.545], [-2.196, 1.513, -7.528], [-0.02, 0.029, -7.52], [-15.092, 1.484, -7.484], [-10.797, 3.054, -5.399], [-12.957, 4.581, -5.399], [-6.478, 3.054, -5.399], [-8.638, 4.581, -5.399], [-2.16, 3.054, -5.399], [-4.319, 4.581, -5.399], [-15.116, 3.054, -5.399], [0.0, 4.581, -5.399], [-8.638, 0.0, -3.239], [-10.797, 1.527, -3.239], [-4.319, 0.0, -3.239], [-6.478, 1.527, -3.239], [0.0, 0.0, -3.239], [-2.16, 1.527, -3.239], [-12.957, 0.0, -3.239], [-15.116, 1.527, -3.239], [-6.478, 3.054, -1.08], [-8.638, 4.581, -1.08], [-2.16, 3.054, -1.08], [-4.319, 4.581, -1.08], [-15.116, 3.054, -1.08], [0.0, 4.581, -1.08], [-10.797, 3.054, -1.08], [-12.957, 4.581, -1.08], [-4.319, 0.0, 1.08], [-6.478, 1.527, 1.08], [0.0, 0.0, 1.08], [-2.16, 1.527, 1.08], [-12.957, 0.0, 1.08], [-15.116, 1.527, 1.08], [-8.638, 0.0, 1.08], [-10.797, 1.527, 1.08], [-2.16, 3.054, 3.239], [-4.319, 4.581, 3.239], [-15.116, 3.054, 3.239], [0.0, 4.581, 3.239], [-10.797, 3.054, 3.239], [-12.957, 4.581, 3.239], [-6.478, 3.054, 3.239], [-8.638, 4.581, 3.239], [0.0, 0.0, 5.399], [-2.16, 1.527, 5.399], [-12.957, 0.0, 5.399], [-15.116, 1.527, 5.399], [-8.638, 0.0, 5.399], [-10.797, 1.527, 5.399], [-4.319, 0.0, 5.399], [-6.478, 1.527, 5.399], [-10.846, 3.159, 7.431], [-6.437, 3.157, 7.436], [-8.641, 4.612, 7.548], [-4.243, 4.589, 7.556], [-13.038, 4.592, 7.56], [-0.001, 4.59, 7.595], [-15.172, 2.986, 7.641], [-2.106, 2.987, 7.637], [-6.384, 1.535, 9.483], [-10.9, 1.542, 9.478], [-8.642, 0.217, 9.576], [-4.18, 0.048, 9.692], [-13.103, 0.051, 9.699], [-0.003, 6.036, 9.836], [-2.08, 1.581, 9.894], [-15.202, 1.585, 9.907], [-10.829, 3.412, 11.279], [-6.464, 3.382, 11.301], [-8.637, 4.774, 11.706], [-4.21, 4.648, 11.898], [-13.078, 4.672, 11.925], [-2.162, 2.951, 12.165], [-15.112, 2.958, 12.184], [0.006, 4.592, 12.103], [-10.578, 1.488, 13.101], [-6.673, 1.482, 13.181], [-1.513, 5.858, 13.845], [-15.708, 5.859, 13.816], [-8.656, 6.104, 14.012], [-4.579, 0.218, 13.93], [-8.66, 3.125, 14.029], [-12.583, 0.178, 13.995], [-4.969, 3.277, 14.116], [-12.286, 3.244, 14.105], [-2.682, 1.972, 14.8], [-14.521, 1.919, 14.871], [0.026, 1.626, 15.57], [-10.445, 4.684, 15.768], [-6.92, 4.676, 15.778], [-14.063, 4.638, 15.708], [-10.498, 1.615, 15.782], [-3.2, 4.653, 15.716], [-6.847, 1.631, 15.816], [0.024, 4.587, 15.805], [-1.624, 0.134, 17.292], [-15.606, 0.132, 17.293], [-12.324, 0.082, 17.255], [-8.692, 0.105, 17.331], [-4.956, 0.075, 17.204], [-1.632, 3.094, 17.398], [-15.594, 3.095, 17.416], [-12.316, 3.123, 17.292], [-8.699, 3.146, 17.323], [-4.957, 3.137, 17.254], [-3.415, 1.595, 18.982], [0.076, 1.588, 19.19], [-13.89, 1.591, 19.082], [-10.517, 1.613, 18.903], [-6.797, 1.61, 18.775], [-3.375, 4.672, 18.997], [0.043, 4.678, 19.118], [-13.878, 4.678, 19.031], [-10.512, 4.671, 18.917], [-6.824, 4.667, 18.875], [-1.745, 0.092, 20.706], [-15.505, 0.067, 20.853], [-12.075, 0.089, 20.728], [-8.632, 0.109, 20.467], [-5.209, 0.089, 20.587], [-1.74, 3.13, 20.694], [-15.502, 3.155, 20.832], [-12.095, 3.142, 20.709], [-8.63, 3.106, 20.447], [-5.202, 3.128, 20.578], [-3.552, 1.619, 22.305], [-0.103, 1.628, 22.44], [-13.705, 1.623, 22.448], [-10.188, 1.623, 22.371], [-6.96, 1.616, 22.27], [-3.494, 4.65, 22.254], [-0.091, 4.66, 22.405], [-13.726, 4.67, 22.532], [-10.195, 4.648, 22.214], [-7.007, 4.641, 22.165], [-1.894, 0.071, 24.001], [-15.621, 0.101, 24.019], [-11.823, 0.068, 24.02], [-8.533, 0.033, 24.037], [-5.25, 0.008, 23.902], [-1.946, 3.164, 24.082], [-15.615, 3.153, 24.016], [-11.812, 3.147, 24.052], [-8.536, 3.182, 24.123], [-5.276, 3.186, 23.969]]}}, {"contact_face": "(100)", "contact_strains_percent": [-1.0, -6.7], "area_angstrom2": 79.1, "formula": "As40Au32In36Mg40", "electron_barrier_eV": -0.27, "hole_barrier_eV": 0.51, "interface_energy_J_per_m2": 0.56, "k_mesh": [4, 2, 1], "largest_force_eV_per_angstrom": 0.044, "relaxation_settled": true, "thickest_mixed_layer_angstrom": 2.8, "contact_atoms": 72, "contact_atoms_over_3.6_angstrom_from_the_semiconductors": 49, "structure_from_the_learned_potential": {"lattice_angstrom": [[0.0, 6.108, 0.0], [-12.957, 0.0, 0.0], [-5.468, -2.544, 43.812]], "species": ["Au", "Au", "Au", "Au", "Au", "Au", "Au", "Au", "Mg", "In", "Mg", "Mg", "Mg", "Mg", "Mg", "As", "As", "Mg", "As", "As", "Mg", "In", "As", "In", "In", "As", "In", "As", "In", "As", "As", "As", "In", "In", "As", "In", "In", "In", "As", "As", "In", "As", "In", "As", "In", "As", "In", "As", "In", "As", "In", "As", "In", "As", "In", "As", "In", "As", "In", "As", "In", "As", "In", "As", "In", "As", "In", "As", "In", "As", "In", "As", "In", "As", "In", "As", "In", "As", "As", "As", "In", "In", "In", "In", "As", "In", "As", "As", "In", "As", "As", "As", "Mg", "Mg", "Mg", "Mg", "Mg", "Mg", "Mg", "Mg", "Au", "Au", "Au", "Au", "Au", "Au", "Au", "Au", "Mg", "Mg", "Mg", "Mg", "Mg", "Mg", "Mg", "Mg", "Au", "Au", "Au", "Au", "Au", "Au", "Au", "Au", "Mg", "Mg", "Mg", "Mg", "Mg", "Mg", "Mg", "Mg", "Au", "Au", "Au", "Au", "Au", "Au", "Au", "Au", "Mg", "Mg", "Mg", "Mg", "Mg", "Mg", "Mg", "Mg"], "cartesian_positions_angstrom": [[-8.409, 4.274, -18.176], [-5.378, 4.387, -18.114], [-8.456, 1.088, -18.17], [-2.154, 1.36, -18.068], [-2.178, 4.398, -18.025], [-11.761, 4.333, -18.14], [-11.844, 1.168, -18.106], [-6.154, 1.942, -16.793], [-4.068, 0.062, -16.388], [-9.993, 2.633, -16.482], [-0.475, 5.847, -16.381], [-3.819, 3.109, -16.238], [-0.264, 2.895, -16.315], [-10.155, 5.726, -16.271], [-7.014, 5.601, -16.125], [-2.114, 1.378, -15.276], [-8.617, 4.761, -14.233], [-6.54, 2.976, -14.171], [-4.48, 4.687, -14.143], [-12.832, 4.652, -14.106], [-10.694, 3.244, -13.692], [-2.17, 3.437, -13.531], [-6.501, 1.579, -11.994], [-4.374, 0.061, -11.878], [-8.579, 6.094, -11.887], [-10.731, 1.502, -11.861], [-12.919, 0.072, -11.864], [-2.168, 1.546, -11.714], [-6.473, 3.024, -9.771], [-4.326, 4.588, -9.744], [-8.626, 4.554, -9.744], [-12.942, 4.58, -9.738], [-10.788, 3.022, -9.702], [-2.158, 3.092, -9.581], [-6.48, 1.537, -7.579], [-8.623, 6.092, -7.577], [-4.345, 6.1, -7.563], [-12.936, 6.099, -7.563], [-10.784, 1.515, -7.543], [-2.16, 1.491, -7.51], [-10.797, 3.054, -5.399], [0.0, 4.581, -5.399], [-6.478, 3.054, -5.399], [-8.638, 4.581, -5.399], [-2.16, 3.054, -5.399], [-4.319, 4.581, -5.399], [-8.638, 0.0, -3.239], [-10.797, 1.527, -3.239], [-4.319, 0.0, -3.239], [-6.478, 1.527, -3.239], [0.0, 0.0, -3.239], [-2.16, 1.527, -3.239], [-6.478, 3.054, -1.08], [-8.638, 4.581, -1.08], [-2.16, 3.054, -1.08], [-4.319, 4.581, -1.08], [-10.797, 3.054, -1.08], [0.0, 4.581, -1.08], [-4.319, 0.0, 1.08], [-6.478, 1.527, 1.08], [0.0, 0.0, 1.08], [-2.16, 1.527, 1.08], [-8.638, 0.0, 1.08], [-10.797, 1.527, 1.08], [-2.16, 3.054, 3.239], [-4.319, 4.581, 3.239], [-10.797, 3.054, 3.239], [0.0, 4.581, 3.239], [-6.478, 3.054, 3.239], [-8.638, 4.581, 3.239], [0.0, 0.0, 5.399], [-2.16, 1.527, 5.399], [-8.638, 0.0, 5.399], [-10.797, 1.527, 5.399], [-4.319, 0.0, 5.399], [-6.478, 1.527, 5.399], [-10.802, 3.128, 7.472], [-0.053, 4.554, 7.529], [-8.594, 4.555, 7.529], [-4.325, 4.583, 7.573], [-2.21, 2.997, 7.616], [-6.44, 2.995, 7.618], [-0.105, 0.081, 9.568], [-8.552, 0.084, 9.566], [-10.808, 1.474, 9.529], [-4.326, 6.11, 9.719], [-2.211, 1.592, 9.903], [-6.441, 1.59, 9.904], [-10.816, 3.124, 11.512], [-0.09, 4.716, 11.791], [-8.594, 4.704, 11.776], [-4.325, 4.58, 11.924], [-2.161, 3.018, 12.131], [-6.5, 3.033, 12.122], [-5.872, 6.06, 13.41], [-2.703, 6.04, 13.365], [-12.482, 0.32, 13.727], [-9.081, 0.31, 13.733], [-12.407, 3.37, 13.96], [-9.188, 3.373, 13.957], [-1.517, 1.885, 14.725], [-7.103, 1.898, 14.722], [-4.3, 1.764, 15.096], [-10.789, 1.725, 15.401], [-10.801, 4.919, 15.534], [-4.278, 4.701, 15.328], [-7.334, 4.791, 15.389], [-1.277, 4.798, 15.401], [-2.738, 3.239, 17.09], [-12.533, 3.292, 17.054], [-9.051, 3.294, 17.043], [-5.844, 3.239, 17.049], [-2.773, 0.279, 16.997], [-12.612, 0.28, 17.006], [-8.968, 0.28, 16.992], [-5.82, 0.281, 16.956], [-4.311, 4.831, 18.851], [-1.174, 4.828, 18.818], [-10.793, 4.853, 18.65], [-7.412, 4.834, 18.75], [-4.308, 1.74, 18.838], [-1.151, 1.752, 18.805], [-10.799, 1.754, 18.614], [-7.432, 1.762, 18.753], [-2.717, 3.282, 20.601], [-12.356, 3.29, 20.436], [-9.179, 3.296, 20.379], [-5.921, 3.291, 20.584], [-2.719, 0.235, 20.617], [-12.356, 0.239, 20.452], [-9.169, 0.258, 20.393], [-5.928, 0.251, 20.604], [-4.346, 4.815, 22.357], [-0.989, 4.807, 22.208], [-10.715, 4.831, 22.245], [-7.639, 4.83, 22.151], [-4.348, 1.762, 22.364], [-0.982, 1.738, 22.205], [-10.714, 1.765, 22.224], [-7.638, 1.788, 22.263], [-2.621, 3.258, 23.949], [-12.323, 3.283, 23.894], [-9.203, 3.361, 24.049], [-6.034, 3.315, 24.003], [-2.626, 0.201, 23.982], [-12.333, 0.188, 23.961], [-9.197, 0.265, 24.04], [-5.997, 0.26, 24.032]]}, "structure_relaxed_in_r2scan": {"lattice_angstrom": [[0.0, 6.108, 0.0], [-12.957, 0.0, 0.0], [-5.446, -2.563, 43.908]], "species": ["Au", "Au", "Au", "Au", "Au", "Au", "Au", "Au", "Mg", "In", "Mg", "Mg", "Mg", "Mg", "Mg", "As", "As", "Mg", "As", "As", "Mg", "In", "As", "In", "In", "As", "In", "As", "In", "As", "As", "As", "In", "In", "As", "In", "In", "In", "As", "As", "In", "As", "In", "As", "In", "As", "In", "As", "In", "As", "In", "As", "In", "As", "In", "As", "In", "As", "In", "As", "In", "As", "In", "As", "In", "As", "In", "As", "In", "As", "In", "As", "In", "As", "In", "As", "In", "As", "As", "As", "In", "In", "In", "In", "As", "In", "As", "As", "In", "As", "As", "As", "Mg", "Mg", "Mg", "Mg", "Mg", "Mg", "Mg", "Mg", "Au", "Au", "Au", "Au", "Au", "Au", "Au", "Au", "Mg", "Mg", "Mg", "Mg", "Mg", "Mg", "Mg", "Mg", "Au", "Au", "Au", "Au", "Au", "Au", "Au", "Au", "Mg", "Mg", "Mg", "Mg", "Mg", "Mg", "Mg", "Mg", "Au", "Au", "Au", "Au", "Au", "Au", "Au", "Au", "Mg", "Mg", "Mg", "Mg", "Mg", "Mg", "Mg", "Mg"], "cartesian_positions_angstrom": [[-8.519, 4.292, -18.252], [-5.401, 4.393, -18.137], [-8.514, 1.113, -18.181], [-2.138, 1.378, -18.062], [-2.17, 4.391, -18.054], [-11.796, 4.339, -18.192], [-11.801, 1.173, -18.112], [-6.144, 1.943, -16.833], [-4.095, 0.079, -16.357], [-9.95, 2.647, -16.43], [-0.472, 5.855, -16.375], [-3.835, 3.127, -16.235], [-0.22, 2.898, -16.291], [-10.152, 5.732, -16.276], [-7.06, 5.611, -16.202], [-2.107, 1.383, -15.274], [-8.596, 4.749, -14.249], [-6.505, 2.968, -14.215], [-4.444, 4.684, -14.121], [-12.835, 4.658, -14.102], [-10.686, 3.264, -13.677], [-2.16, 3.439, -13.518], [-6.493, 1.599, -11.995], [-4.378, 0.065, -11.881], [-8.56, 6.092, -11.911], [-10.723, 1.501, -11.859], [-12.914, 0.078, -11.862], [-2.164, 1.542, -11.704], [-6.471, 3.027, -9.772], [-4.326, 4.593, -9.737], [-8.623, 4.56, -9.747], [-12.934, 4.58, -9.733], [-10.777, 3.019, -9.708], [-2.156, 3.091, -9.577], [-6.481, 1.539, -7.576], [-8.621, 6.09, -7.581], [-4.344, 6.104, -7.564], [-12.932, 6.102, -7.564], [-10.78, 1.518, -7.541], [-2.158, 1.491, -7.504], [-10.797, 3.054, -5.399], [0.0, 4.581, -5.399], [-6.478, 3.054, -5.399], [-8.638, 4.581, -5.399], [-2.16, 3.054, -5.399], [-4.319, 4.581, -5.399], [-8.638, 0.0, -3.239], [-10.797, 1.527, -3.239], [-4.319, 0.0, -3.239], [-6.478, 1.527, -3.239], [0.0, 0.0, -3.239], [-2.16, 1.527, -3.239], [-6.478, 3.054, -1.08], [-8.638, 4.581, -1.08], [-2.16, 3.054, -1.08], [-4.319, 4.581, -1.08], [-10.797, 3.054, -1.08], [0.0, 4.581, -1.08], [-4.319, 0.0, 1.08], [-6.478, 1.527, 1.08], [0.0, 0.0, 1.08], [-2.16, 1.527, 1.08], [-8.638, 0.0, 1.08], [-10.797, 1.527, 1.08], [-2.16, 3.054, 3.239], [-4.319, 4.581, 3.239], [-10.797, 3.054, 3.239], [0.0, 4.581, 3.239], [-6.478, 3.054, 3.239], [-8.638, 4.581, 3.239], [0.0, 0.0, 5.399], [-2.16, 1.527, 5.399], [-8.638, 0.0, 5.399], [-10.797, 1.527, 5.399], [-4.319, 0.0, 5.399], [-6.478, 1.527, 5.399], [-10.802, 3.13, 7.482], [-0.055, 4.552, 7.518], [-8.594, 4.555, 7.518], [-4.322, 4.583, 7.554], [-2.21, 2.998, 7.618], [-6.437, 3.002, 7.616], [-0.113, 0.069, 9.573], [-8.543, 0.08, 9.567], [-10.81, 1.459, 9.514], [-4.326, 6.096, 9.716], [-2.217, 1.596, 9.876], [-6.434, 1.598, 9.87], [-10.804, 3.137, 11.472], [-0.077, 4.705, 11.784], [-8.6, 4.705, 11.761], [-4.328, 4.583, 11.899], [-2.171, 3.022, 12.129], [-6.502, 3.042, 12.106], [-5.864, 6.066, 13.403], [-2.72, 6.055, 13.356], [-12.489, 0.3, 13.731], [-9.08, 0.305, 13.717], [-12.407, 3.354, 13.944], [-9.178, 3.363, 13.937], [-1.511, 1.891, 14.729], [-7.113, 1.9, 14.726], [-4.293, 1.772, 15.089], [-10.784, 1.712, 15.399], [-10.792, 4.911, 15.542], [-4.283, 4.725, 15.334], [-7.334, 4.787, 15.383], [-1.277, 4.788, 15.382], [-2.749, 3.241, 17.077], [-12.539, 3.288, 17.048], [-9.049, 3.286, 17.037], [-5.832, 3.24, 17.037], [-2.78, 0.273, 16.984], [-12.629, 0.276, 16.995], [-8.959, 0.279, 16.992], [-5.807, 0.275, 16.953], [-4.304, 4.824, 18.896], [-1.174, 4.824, 18.835], [-10.792, 4.858, 18.638], [-7.417, 4.827, 18.766], [-4.299, 1.745, 18.844], [-1.164, 1.748, 18.796], [-10.807, 1.749, 18.614], [-7.426, 1.756, 18.751], [-2.695, 3.278, 20.64], [-12.357, 3.29, 20.445], [-9.176, 3.296, 20.381], [-5.946, 3.286, 20.616], [-2.704, 0.238, 20.652], [-12.348, 0.235, 20.457], [-9.171, 0.25, 20.4], [-5.948, 0.253, 20.627], [-4.362, 4.806, 22.36], [-0.962, 4.809, 22.225], [-10.715, 4.825, 22.304], [-7.654, 4.831, 22.212], [-4.352, 1.771, 22.375], [-0.944, 1.734, 22.265], [-10.726, 1.769, 22.248], [-7.675, 1.784, 22.342], [-2.615, 3.267, 23.961], [-12.324, 3.292, 23.994], [-9.2, 3.359, 24.143], [-6.022, 3.319, 24.061], [-2.635, 0.19, 23.994], [-12.331, 0.177, 24.064], [-9.211, 0.254, 24.122], [-5.997, 0.25, 24.066]]}}], "notes_on_the_results": {"notes": ["in cells 1 and 2 the two interfaces together are rich in the semiconductor's anions, as the search could choose among a face's endings and add atoms; a real contact with fewer to draw on could have another barrier", "the chemical potentials given are in the middle of the range that the two crystals allow; the search could add or remove atoms at those, as if from a reservoir, and the interface energy includes what that gained; had the two crystals been their only source, with pure elements left over, the same cells would give about 1.2 J/m², or less if those elements reacted in turn", "at electron barriers under 0.11 eV the Fermi level is inside r²SCAN's own conduction band, whose electrons may hold the barrier up", "in 1 of its 2 cells the two crystals have mixed, so the interface isn't abrupt: the barrier there is that of the mixed layer found, and not of the contact's own crystal and face, and the interface energy includes the heat of that reaction, as far as this thin cell and short search let it go"]}, "run_times": ["structure search with the learned potential PET-MAD, 4 runs (96 to 193 atoms): 455 to 943 s each on 16 vCPUs (AMD EPYC, Intel Xeon).", "r²SCAN relaxation in our DFT code (193 atoms): 177 s on 60 vCPUs (AMD EPYC).", "r²SCAN single point in our DFT code (193 atoms): 433 s on 60 vCPUs (AMD EPYC).", "r²SCAN relaxation in our DFT code (148 atoms): 356 s on 16 vCPUs (Intel Xeon).", "r²SCAN single point in our DFT code (148 atoms): 163 s on 16 vCPUs (AMD EPYC)."]}